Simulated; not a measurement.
{"formula": "AgNb13O33", "space_group": "C2", "property": "relaxed structure and formation energy", "method": {"name": "r²SCAN", "program": "dft", "known_error": "On oxides and halides in our tests, it missed measured formation enthalpies by 0.07 eV per atom and volumes by 1% on average. Its competing phases and elements may have used any of our builds. Put on one zero, their energies agreed within 0.13 meV per atom in nine of ten, but about one magnetic run in fifty ended in another state."}, "notes": ["A learned potential took the relaxation's first steps, and DFT finished it. No distortion of lower symmetry was looked for, except any that an order of spins or orbitals brings, so the crystal may be unstable against one.", "The hull is built from a list of measured and predicted phases of these elements, in the same method. Most of those were relaxed by a learned potential and then loosely by DFT, which in a few left the potential's cell as it was.", "In our tests the cohesive energies of 22 transition metals missed by 0.4 eV per atom on average, and a compound carries its elements' errors in proportion.", "A label such as Nb1 counts that element's sites, in the structure's order.", "The formation energy is relative to fcc Ag, bcc Nb and O₂ molecules.", "Our list of phases has no other structure of this formula, so none was compared.", "r²SCAN puts Cu's and Ag's filled d levels too high, so such a compound's gap is typically 0.8 to 1.5 eV too narrow, and can close."], "values": {"formation_energy_eV_per_atom": -2.804, "energy_above_hull_meV_per_atom": 0, "cohesive_energy_eV_per_atom": 6.64, "band_gap_eV": 2.04, "gap_is_direct": false, "least_direct_gap_eV": 2.23, "density_g_per_cm3": 4.62, "volume_Å3_per_atom": 14.1, "magnetic_order": "none", "dimensions_of_bonding": 3, "is_polar": true, "nearest_neighbours_Å": {"Nb–O": 1.76, "Ag–O": 2.51}, "neighbours": {"Ag": "4 O at 2.51 Å [AgO₄ square, angles 81 to 99°]", "Nb1 and Nb2": "6 O at 1.80 to 2.19 Å [NbO₆ octahedron, uneven bonds, angles 79 to 100°]", "Nb3": "6 O (5 at 1.78 to 2.08 and 1 at 2.38 Å) [NbO₆ octahedron, uneven bonds, angles 74 to 106°]", "Nb4": "6 O (1 at 1.76, 4 at 1.97 to 2.04 and 1 at 2.40 Å) [NbO₆ octahedron, uneven bonds, angles 74 to 106°]", "Nb5 and Nb7": "6 O at 1.82 to 2.26 Å [NbO₆ octahedron, uneven bonds, angles 74 to 106°]", "Nb6": "6 O (4 at 1.77 to 2.01 and 2 at 2.30 to 2.31 Å) [NbO₆ octahedron, uneven bonds, angles 74 to 102°]", "O1, O2, O7, O14, O15 and O16": "2 Nb (1 at 1.76 to 1.82 and 1 at 2.02 to 2.19 Å) (168 to 180° apart)", "O3, O5, O6, O9 and O11": "2 Nb at 1.82 to 2.02 Å (164 to 177° apart)", "O4": "2 Nb at 1.97 and 2.08 Å (116° apart) and 2 Ag at 2.51 Å", "O8, O10 and O17": "3 Nb (2 at 1.99 and 1 at 2.26 to 2.31 Å, the nearest two 147 to 148° apart)", "O12": "3 Nb (1 at 1.98, 1 at 1.99 and 1 at 2.25 Å, the nearest two 148° apart)", "O13": "4 Nb (2 at 2.01, 1 at 2.38 and 1 at 2.40 Å, the nearest two 144° apart)"}, "shortest_distances_of_other_pairs_Å": {"Nb–Nb": 3.38, "Ag–Nb": 3.65, "Ag–Ag": 3.82}, "lowest_mixture_of_other_formulas": [{"formula": "Nb2O5", "space_group": "C2/c", "share_of_atoms": 0.894, "formation_energy_eV_per_atom": -2.889, "structure_is_from": "the Materials Project"}, {"formula": "AgNbO3", "space_group": "C2/m", "share_of_atoms": 0.106, "formation_energy_eV_per_atom": -2.095, "structure_is_by_analogy": true}], "energy_above_that_mixture_meV_per_atom": 0}, "structure": {"cell": {"a": 22.446, "b": 3.823, "c": 15.457, "beta": 91.89}, "sites": [["Ag", "2a", 0, 0.0021, 0], ["Nb", "2b", 0, 0.4681, 0.5], ["Nb", "4c", 0.0703, 0.5289, 0.7284], ["Nb", "4c", 0.0864, 0.5014, 0.1761], ["Nb", "4c", 0.1359, 0.5024, 0.9678], ["Nb", "4c", 0.1555, 0.5032, 0.405], ["Nb", "4c", 0.2076, 0.002, 0.1253], ["Nb", "4c", 0.2248, 0.502, 0.6374], ["O", "2b", 0, 0.9967, 0.5], ["O", "4c", 0.0114, 0.5024, 0.2098], ["O", "4c", 0.0348, 0.5093, 0.6195], ["O", "4c", 0.067, 0.5019, 0.0438], ["O", "4c", 0.0711, 0.0081, 0.7458], ["O", "4c", 0.0822, 0.501, 0.4515], ["O", "4c", 0.1, 0.5046, 0.865], ["O", "4c", 0.1092, 0.0018, 0.1624], ["O", "4c", 0.1283, 0.5023, 0.2866], ["O", "4c", 0.1521, 0.0022, 0.9965], ["O", "4c", 0.1536, 0.5036, 0.6943], ["O", "4c", 0.1793, 0.0026, 0.3998], ["O", "4c", 0.1811, 0.502, 0.1108], ["O", "4c", 0.1956, 0.5024, 0.5261], ["O", "4c", 0.2224, 0.502, 0.9309], ["O", "4c", 0.2323, 0.0022, 0.2354], ["O", "4c", 0.2492, 0.0023, 0.6377]], "relaxed_in": "r²SCAN", "before_relaxation": {"source": "a guess, made by putting other elements into another crystal's structure, and relaxing or resizing it with learned potentials", "space_group": "C2", "cell": {"a": 22.505, "b": 3.826, "c": 15.479, "beta": 91.71}, "sites": [["Ag", "2a", 0, 0, 0], ["Nb", "2b", 0, 0.4591, 0.5], ["Nb", "4c", 0.0708, 0.5334, 0.7272], ["Nb", "4c", 0.0865, 0.4999, 0.1762], ["Nb", "4c", 0.1364, 0.5004, 0.9679], ["Nb", "4c", 0.1552, 0.5035, 0.4047], ["Nb", "4c", 0.208, 0.0019, 0.1279], ["Nb", "4c", 0.2249, 0.5001, 0.6357], ["O", "2b", 0, 0.9917, 0.5], ["O", "4c", 0.0121, 0.5017, 0.2113], ["O", "4c", 0.0355, 0.5145, 0.6183], ["O", "4c", 0.0673, 0.5028, 0.0442], ["O", "4c", 0.0704, 0.0079, 0.7436], ["O", "4c", 0.0822, 0.501, 0.4512], ["O", "4c", 0.1016, 0.5047, 0.8641], ["O", "4c", 0.1099, 0.0013, 0.1634], ["O", "4c", 0.1287, 0.5033, 0.2866], ["O", "4c", 0.152, 0.0013, 0.9962], ["O", "4c", 0.1538, 0.5036, 0.6933], ["O", "4c", 0.1793, 0.0026, 0.4009], ["O", "4c", 0.1817, 0.5016, 0.1123], ["O", "4c", 0.1954, 0.5027, 0.5252], ["O", "4c", 0.2228, 0.5024, 0.9299], ["O", "4c", 0.2332, 0.0032, 0.2372], ["O", "4c", 0.2491, 0.0017, 0.6365]]}}, "notes_on_the_results": {"notes": ["Through its 4 O, Ag shares edges with 2 Ag, and corners with 8 Nb. Through its 6 O, each Nb shares edges with 0 to 4 Nb, and corners with 0 to 2 Ag and 4 to 6 Nb (Nb–O–Nb 144 to 180°).", "The AgNbO₃ in the mixture lies 15 meV per atom below a measured form, which is in space group Pbcm (COD 1100916).", "The relaxed crystal is itself among the listed phases, one built by analogy with a form of NaNb₁₃O₃₃.", "No moments survive from a start with parallel spins.", "The band gap is indirect, from a point near k = (0, 0.23, 0) to Γ. The least direct gap lies at the zone-boundary point k = (1, 0, 0). Here k is in the reciprocal axes of the conventional cell."]}, "run_times": {"relaxation_and_ground_state": ["The learned potential PET-MAD, first guess at the structure, which DFT may not use (47 atoms): 24 s on 4 vCPUs (AMD EPYC).", "r²SCAN single point (47 atoms, 20 k-points, spin-polarised): 17 s on 16 vCPUs (AMD EPYC).", "r²SCAN relaxation, 3 runs (47 atoms): from 37 s (20 k-points, 8 steps) to 54 s (80 k-points, 2 steps) on 16 vCPUs (AMD EPYC), summing to 2.1 min.", "r²SCAN single point with band energies, 2 runs (47 atoms, 20 k-points): 50 s (bands at 29 k-points) and 79 s (bands at 75 k-points) on 16 vCPUs (AMD EPYC).", "Together these used 75 vCPU-minutes."]}}